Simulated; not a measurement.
{"material": "amorphous Sc₀.₉Sr₀.₁O₁.₄₅ on GaN", "family": "amorphous insulators on GaN and silicon carbide", "design": {"channel": "GaN", "host": "Sc", "guest": "Sr", "share": 0.1, "nitrogen": 0}, "what": "one periodic stack of amorphous Sc₀.₉Sr₀.₁O₁.₄₅ and GaN(0001), with two interfaces", "formula": "Ga120Sc42Sr5H18N120O77", "method": "Quenched from the melt with the learned potential PET-MAD, and partly relaxed in r²SCAN with the channel's inner planes held. The barriers use this stack's line-up, HSE06 edges for the channel, and dielectric-dependent PBE0 edges for the vibrating glass. The channel is two mirrored halves, whose backs are capped with hydrogen and face each other across a gap.", "check_against_measurements": {"summary": "Barriers for holes were compared with 18 photoemission values from three groups, mostly of simple oxides on GaN. A change of insulator within one group's values was 0.63 eV off, against 1.03 eV for predicting no change, but among the metal oxides alone it was hardly better than predicting no change. Barriers for electrons failed the same check (1.6 eV off, no better than no change), and oxynitrides, the interface's own dipole and the other properties are unchecked.", "properties": {"barrier for holes": {"bar": "missed, with an error in a change of 0.63 eV, where 0.5 was allowed and predicting no change gives 1.03", "least_change_taken_as_resolved": "0.65 eV"}}, "failed": {"barrier for electrons": "an error in a change of 1.63 eV, against a bar of 0.50 and 1.60 for predicting no change"}}, "known_limit": "Against 12 measured cases on GaN and SiC, ten of this method's conduction edges were within about 0.8 eV, as often high as low. MgO's was about 3 eV too low, and that of an oxide of Al and Ti 1.5 eV too high. So a change in the barrier for electrons between insulators was no better than predicting none.", "caveats": ["By our own rule, a cell is partly crystallised if its cations' strongest Bragg peak is over half a perfect crystal's. Glassy ones have 0.15 to 0.4 of it, and some lie between.", "The hybrid's gaps of these glasses can miss those of real films by about 2 eV either way. Silica's is 9.9 eV against a measured 8.9 (Afanas'ev and Stesmans, 2000), and MgO's barriers on GaN are 2.3 eV for holes and 0.1 for electrons, against a measured 1.2 and 2.8 (Supardan and colleagues, 2019)."], "quench_ps": 13.8, "partly_crystallised": false, "strongest_bragg_peak_of_the_cations": 0.383, "barriers_ev": {"electrons": 1.963, "holes": 0.796}, "r2scan_gap_at_one_k_point_ev": 2.334, "largest_force_left_ev_angstrom": 0.067, "structure_from_learned_potential": {"lattice_angstrom": [[9.567, 5.524, 0.0], [-9.567, 5.524, 0.0], [0.0, 0.0, 47.209]], "sites_fractional": [["Ga", 0.0039, 0.4995, 0.5945], ["Ga", 0.1713, 0.8316, 0.5941], ["Ga", 0.0024, 0.9993, 0.5944], ["Ga", 0.1683, 0.3311, 0.5936], ["Ga", 0.3366, 0.6654, 0.5953], ["Ga", 0.3368, 0.1668, 0.593], ["Ga", 0.5044, 0.5002, 0.5939], ["Ga", 0.6696, 0.8319, 0.5955], ["Ga", 0.5033, 0.9966, 0.5943], ["Ga", 0.6724, 0.3356, 0.5949], ["Ga", 0.836, 0.6655, 0.5944], ["Ga", 0.835, 0.1635, 0.5951], ["N", 0.1708, 0.6644, 0.5808], ["N", 0.3371, 0.9987, 0.5807], ["N", 0.1686, 0.165, 0.5805], ["N", 0.3355, 0.499, 0.581], ["N", 0.5029, 0.8304, 0.5812], ["N", 0.5046, 0.3342, 0.5806], ["N", 0.6707, 0.6677, 0.5808], ["N", 0.8347, 0.9972, 0.581], ["N", 0.6694, 0.166, 0.5813], ["N", 0.8381, 0.5007, 0.581], ["N", 0.0032, 0.8326, 0.5811], ["N", 0.0012, 0.3315, 0.581], ["Ga", 0.1673, 0.6661, 0.5395], ["Ga", 0.3338, 0.9994, 0.5393], ["Ga", 0.1666, 0.1662, 0.5391], ["Ga", 0.3336, 0.5001, 0.5395], ["Ga", 0.5004, 0.8325, 0.5396], ["Ga", 0.501, 0.3337, 0.5393], ["Ga", 0.6674, 0.6672, 0.5394], ["Ga", 0.8332, 0.9998, 0.5396], ["Ga", 0.6669, 0.1667, 0.5397], ["Ga", 0.834, 0.5001, 0.5395], ["Ga", 0.0003, 0.8333, 0.5395], ["Ga", 0.9998, 0.3331, 0.5395], ["N", 0.0, 0.5, 0.5258], ["N", 0.1667, 0.8333, 0.5258], ["N", 0.0, 0.0, 0.5258], ["N", 0.1667, 0.3333, 0.5258], ["N", 0.3333, 0.6667, 0.5258], ["N", 0.3333, 0.1667, 0.5258], ["N", 0.5, 0.5, 0.5258], ["N", 0.6667, 0.8333, 0.5258], ["N", 0.5, 0.0, 0.5258], ["N", 0.6667, 0.3333, 0.5258], ["N", 0.8333, 0.6667, 0.5258], ["N", 0.8333, 0.1667, 0.5258], ["Ga", 0.0, 0.5, 0.4843], ["Ga", 0.1667, 0.8333, 0.4843], ["Ga", 0.0, 0.0, 0.4843], ["Ga", 0.1667, 0.3333, 0.4843], ["Ga", 0.3333, 0.6667, 0.4843], ["Ga", 0.3333, 0.1667, 0.4843], ["Ga", 0.5, 0.5, 0.4843], ["Ga", 0.6667, 0.8333, 0.4843], ["Ga", 0.5, 0.0, 0.4843], ["Ga", 0.6667, 0.3333, 0.4843], ["Ga", 0.8333, 0.6667, 0.4843], ["Ga", 0.8333, 0.1667, 0.4843], ["N", 0.1667, 0.6667, 0.4707], ["N", 0.3333, 1.0, 0.4707], ["N", 0.1667, 0.1667, 0.4707], ["N", 0.3333, 0.5, 0.4707], ["N", 0.5, 0.8333, 0.4707], ["N", 0.5, 0.3333, 0.4707], ["N", 0.6667, 0.6667, 0.4707], ["N", 0.8333, 1.0, 0.4707], ["N", 0.6667, 0.1667, 0.4707], ["N", 0.8333, 0.5, 0.4707], ["N", 0.0, 0.8333, 0.4707], ["N", 1.0, 0.3333, 0.4707], ["Ga", 0.1667, 0.6667, 0.4293], ["Ga", 0.3333, 1.0, 0.4293], ["Ga", 0.1667, 0.1667, 0.4293], ["Ga", 0.3333, 0.5, 0.4293], ["Ga", 0.5, 0.8333, 0.4293], ["Ga", 0.5, 0.3333, 0.4293], ["Ga", 0.6667, 0.6667, 0.4293], ["Ga", 0.8333, 1.0, 0.4293], ["Ga", 0.6667, 0.1667, 0.4293], ["Ga", 0.8333, 0.5, 0.4293], ["Ga", 0.0, 0.8333, 0.4293], ["Ga", 1.0, 0.3333, 0.4293], ["N", 0.0, 0.5, 0.4157], ["N", 0.1667, 0.8333, 0.4157], ["N", 0.0, 0.0, 0.4157], ["N", 0.1667, 0.3333, 0.4157], ["N", 0.3333, 0.6667, 0.4157], ["N", 0.3333, 0.1667, 0.4157], ["N", 0.5, 0.5, 0.4157], ["N", 0.6667, 0.8333, 0.4157], ["N", 0.5, 0.0, 0.4157], ["N", 0.6667, 0.3333, 0.4157], ["N", 0.8333, 0.6667, 0.4157], ["N", 0.8333, 0.1667, 0.4157], ["Ga", 0.0, 0.5, 0.3743], ["Ga", 0.1667, 0.8333, 0.3743], ["Ga", 0.0, 0.0, 0.3743], ["Ga", 0.1667, 0.3333, 0.3743], ["Ga", 0.3333, 0.6667, 0.3743], ["Ga", 0.3333, 0.1667, 0.3743], ["Ga", 0.5, 0.5, 0.3743], ["Ga", 0.6667, 0.8333, 0.3743], ["Ga", 0.5, 0.0, 0.3743], ["Ga", 0.6667, 0.3333, 0.3743], ["Ga", 0.8333, 0.6667, 0.3743], ["Ga", 0.8333, 0.1667, 0.3743], ["N", 0.1667, 0.6667, 0.3607], ["N", 0.3333, 1.0, 0.3607], ["N", 0.1667, 0.1667, 0.3607], ["N", 0.3333, 0.5, 0.3607], ["N", 0.5, 0.8333, 0.3607], ["N", 0.5, 0.3333, 0.3607], ["N", 0.6667, 0.6667, 0.3607], ["N", 0.8333, 1.0, 0.3607], ["N", 0.6667, 0.1667, 0.3607], ["N", 0.8333, 0.5, 0.3607], ["N", 0.0, 0.8333, 0.3607], ["N", 1.0, 0.3333, 0.3607], ["H", 0.3333, 1.0, 0.3391], ["H", 0.1667, 0.1667, 0.3391], ["H", 0.3333, 0.5, 0.3391], ["H", 0.5, 0.8333, 0.3391], ["H", 0.6667, 0.6667, 0.3391], ["H", 0.6667, 0.1667, 0.3391], ["H", 0.8333, 0.5, 0.3391], ["H", 0.0, 0.8333, 0.3391], ["H", 1.0, 0.3333, 0.3391], ["Ga", 0.001, 0.5067, 0.9994], ["Ga", 0.1699, 0.8377, 0.9999], ["Ga", 0.0005, 0.0062, 0.0004], ["Ga", 0.1665, 0.3379, 0.0006], ["Ga", 0.333, 0.6728, 0.9996], ["Ga", 0.3351, 0.1725, 0.0005], ["Ga", 0.5014, 0.5066, 0.0005], ["Ga", 0.6658, 0.8374, 0.9992], ["Ga", 0.5, 0.0044, 0.9998], ["Ga", 0.6675, 0.3394, 0.0014], ["Ga", 0.827, 0.6696, 0.9998], ["Ga", 0.8342, 0.1725, 0.0011], ["N", 0.1671, 0.6708, 0.0137], ["N", 0.3346, 0.0054, 0.0135], ["N", 0.1678, 0.1715, 0.0138], ["N", 0.3331, 0.5054, 0.0132], ["N", 0.4999, 0.838, 0.0131], ["N", 0.5, 0.3391, 0.014], ["N", 0.6635, 0.6726, 0.0144], ["N", 0.8322, 0.0037, 0.0134], ["N", 0.6664, 0.1702, 0.0137], ["N", 0.835, 0.5064, 0.0133], ["N", 0.0005, 0.8372, 0.0124], ["N", 0.0003, 0.3389, 0.0137], ["Ga", 0.1669, 0.6671, 0.0549], ["Ga", 0.3337, 0.0006, 0.055], ["Ga", 0.1668, 0.1672, 0.0552], ["Ga", 0.3334, 0.5009, 0.0549], ["Ga", 0.5002, 0.8339, 0.0547], ["Ga", 0.4997, 0.334, 0.0553], ["Ga", 0.6662, 0.6675, 0.0553], ["Ga", 0.8328, 1.0, 0.055], ["Ga", 0.6666, 0.1669, 0.0552], ["Ga", 0.8342, 0.5014, 0.0549], ["Ga", 0.0002, 0.8337, 0.0544], ["Ga", 0.0003, 0.3344, 0.0551], ["N", 0.0, 0.5, 0.0686], ["N", 0.1667, 0.8333, 0.0686], ["N", 0.0, 0.0, 0.0686], ["N", 0.1667, 0.3333, 0.0686], ["N", 0.3333, 0.6667, 0.0686], ["N", 0.3333, 0.1667, 0.0686], ["N", 0.5, 0.5, 0.0686], ["N", 0.6667, 0.8333, 0.0686], ["N", 0.5, 0.0, 0.0686], ["N", 0.6667, 0.3333, 0.0686], ["N", 0.8333, 0.6667, 0.0686], ["N", 0.8333, 0.1667, 0.0686], ["Ga", 0.0, 0.5, 0.11], ["Ga", 0.1667, 0.8333, 0.11], ["Ga", 0.0, 0.0, 0.11], ["Ga", 0.1667, 0.3333, 0.11], ["Ga", 0.3333, 0.6667, 0.11], ["Ga", 0.3333, 0.1667, 0.11], ["Ga", 0.5, 0.5, 0.11], ["Ga", 0.6667, 0.8333, 0.11], ["Ga", 0.5, 0.0, 0.11], ["Ga", 0.6667, 0.3333, 0.11], ["Ga", 0.8333, 0.6667, 0.11], ["Ga", 0.8333, 0.1667, 0.11], ["N", 0.1667, 0.6667, 0.1236], ["N", 0.3333, 1.0, 0.1236], ["N", 0.1667, 0.1667, 0.1236], ["N", 0.3333, 0.5, 0.1236], ["N", 0.5, 0.8333, 0.1236], ["N", 0.5, 0.3333, 0.1236], ["N", 0.6667, 0.6667, 0.1236], ["N", 0.8333, 1.0, 0.1236], ["N", 0.6667, 0.1667, 0.1236], ["N", 0.8333, 0.5, 0.1236], ["N", 0.0, 0.8333, 0.1236], ["N", 1.0, 0.3333, 0.1236], ["Ga", 0.1667, 0.6667, 0.165], ["Ga", 0.3333, 1.0, 0.165], ["Ga", 0.1667, 0.1667, 0.165], ["Ga", 0.3333, 0.5, 0.165], ["Ga", 0.5, 0.8333, 0.165], ["Ga", 0.5, 0.3333, 0.165], ["Ga", 0.6667, 0.6667, 0.165], ["Ga", 0.8333, 1.0, 0.165], ["Ga", 0.6667, 0.1667, 0.165], ["Ga", 0.8333, 0.5, 0.165], ["Ga", 0.0, 0.8333, 0.165], ["Ga", 1.0, 0.3333, 0.165], ["N", 0.0, 0.5, 0.1786], ["N", 0.1667, 0.8333, 0.1786], ["N", 0.0, 0.0, 0.1786], ["N", 0.1667, 0.3333, 0.1786], ["N", 0.3333, 0.6667, 0.1786], ["N", 0.3333, 0.1667, 0.1786], ["N", 0.5, 0.5, 0.1786], ["N", 0.6667, 0.8333, 0.1786], ["N", 0.5, 0.0, 0.1786], ["N", 0.6667, 0.3333, 0.1786], ["N", 0.8333, 0.6667, 0.1786], ["N", 0.8333, 0.1667, 0.1786], ["Ga", 0.0, 0.5, 0.2201], ["Ga", 0.1667, 0.8333, 0.2201], ["Ga", 0.0, 0.0, 0.2201], ["Ga", 0.1667, 0.3333, 0.2201], ["Ga", 0.3333, 0.6667, 0.2201], ["Ga", 0.3333, 0.1667, 0.2201], ["Ga", 0.5, 0.5, 0.2201], ["Ga", 0.6667, 0.8333, 0.2201], ["Ga", 0.5, 0.0, 0.2201], ["Ga", 0.6667, 0.3333, 0.2201], ["Ga", 0.8333, 0.6667, 0.2201], ["Ga", 0.8333, 0.1667, 0.2201], ["N", 0.1667, 0.6667, 0.2336], ["N", 0.3333, 1.0, 0.2336], ["N", 0.1667, 0.1667, 0.2336], ["N", 0.3333, 0.5, 0.2336], ["N", 0.5, 0.8333, 0.2336], ["N", 0.5, 0.3333, 0.2336], ["N", 0.6667, 0.6667, 0.2336], ["N", 0.8333, 1.0, 0.2336], ["N", 0.6667, 0.1667, 0.2336], ["N", 0.8333, 0.5, 0.2336], ["N", 0.0, 0.8333, 0.2336], ["N", 1.0, 0.3333, 0.2336], ["H", 0.3333, 1.0, 0.2552], ["H", 0.1667, 0.1667, 0.2552], ["H", 0.3333, 0.5, 0.2552], ["H", 0.5, 0.8333, 0.2552], ["H", 0.6667, 0.6667, 0.2552], ["H", 0.6667, 0.1667, 0.2552], ["H", 0.8333, 0.5, 0.2552], ["H", 0.0, 0.8333, 0.2552], ["H", 1.0, 0.3333, 0.2552], ["O", 0.3359, 0.457, 0.7325], ["O", 0.8666, 0.6071, 0.7885], ["O", 0.1675, 0.9919, 0.6798], ["Sc", 0.3378, 0.0135, 0.9347], ["O", 0.3082, 0.1836, 0.7806], ["Sc", 0.7061, 0.4826, 0.763], ["O", 0.1243, 0.6478, 0.7712], ["O", 0.6757, 0.3355, 0.634], ["O", 0.19, 0.8406, 0.9608], ["O", 0.3191, 0.0183, 0.858], ["Sc", 0.671, 0.6561, 0.6583], ["O", 0.1496, 0.1905, 0.8599], ["O", 0.0023, 0.0289, 0.9612], ["O", 0.0162, 0.1866, 0.9126], ["O", 0.4943, 0.6423, 0.6835], ["Sc", 0.5015, 0.4365, 0.7117], ["O", 0.6052, 0.3499, 0.7947], ["O", 0.1746, 0.3266, 0.6333], ["O", 0.5081, 0.9929, 0.6339], ["O", 0.8335, 0.3229, 0.9091], ["O", 0.0157, 0.1664, 0.6804], ["O", 0.7442, 0.9642, 0.7548], ["O", 0.8311, 0.6619, 0.6343], ["Sc", 0.9805, 0.0234, 0.8783], ["O", 0.6666, 0.8527, 0.9593], ["O", 0.8773, 0.1143, 0.8572], ["O", 0.6707, 0.8334, 0.6358], ["Sc", 0.7551, 0.1592, 0.8796], ["Sc", 0.9882, 0.3206, 0.6565], ["Sc", 0.7135, 0.2734, 0.8136], ["Sc", 0.838, 0.512, 0.8927], ["Sc", 0.1648, 0.6602, 0.6584], ["O", 0.3433, 0.1677, 0.6322], ["Sc", 0.9347, 0.9956, 0.7696], ["O", 0.4975, 0.6778, 0.9165], ["Sc", 0.5515, 0.9268, 0.7696], ["O", 0.3409, 0.6657, 0.6354], ["O", 0.0032, 0.8792, 0.859], ["Sc", 0.8396, 0.9967, 0.6604], ["Sc", 0.8333, 0.0142, 0.9379], ["O", 0.3337, 0.789, 0.6878], ["Sr", 0.9917, 0.8225, 0.9369], ["O", 0.3325, 0.3496, 0.9131], ["O", 0.48, 0.7607, 0.794], ["Sc", 0.1416, 0.307, 0.7114], ["Sc", 0.1757, 0.177, 0.9375], ["Sc", 0.6676, 0.1869, 0.9395], ["Sc", 0.3402, 0.4856, 0.6545], ["Sc", 0.0381, 0.954, 0.7134], ["O", 0.8159, 0.5465, 0.8544], ["Sc", 0.1708, 0.6719, 0.9335], ["O", 0.0046, 0.6626, 0.6772], ["O", 0.676, 0.9453, 0.6884], ["O", 0.0285, 0.6711, 0.9054], ["Sc", 0.2085, 0.2876, 0.7702], ["O", 0.5009, 0.5091, 0.9606], ["O", 0.5918, 0.1014, 0.7919], ["Sc", 0.3294, 0.9543, 0.7091], ["O", 0.9209, 0.3428, 0.8064], ["O", 0.1811, 0.4861, 0.6828], ["O", 0.8548, 0.8389, 0.6824], ["Sc", 0.1714, 0.8531, 0.8737], ["O", 0.8154, 0.3993, 0.7477], ["O", 0.6722, 0.0277, 0.9141], ["Sc", 0.8248, 0.4844, 0.6631], ["O", 0.3385, 0.6805, 0.9597], ["O", 0.4564, 0.0091, 0.7432], ["O", 0.2968, 0.4641, 0.7913], ["Sc", 0.0203, 0.2615, 0.8292], ["Sc", 0.1891, 0.1588, 0.6567], ["Sc", 0.4573, 0.6049, 0.7688], ["O", 0.4897, 0.7551, 0.7381], ["O", 0.8855, 0.8357, 0.741], ["Sc", 0.0117, 0.8232, 0.6552], ["O", 0.0076, 0.4926, 0.6342], ["Sc", 0.6975, 0.8121, 0.7242], ["O", 0.6688, 0.5089, 0.6836], ["O", 0.1719, 0.4944, 0.915], ["O", 0.1686, 0.3421, 0.961], ["Sc", 0.0271, 0.7604, 0.7645], ["O", 0.8376, 0.1853, 0.961], ["O", 0.1802, 0.0242, 0.9134], ["O", 0.0198, 0.5138, 0.9602], ["O", 0.3177, 0.326, 0.6832], ["O", 0.6694, 0.5108, 0.9123], ["O", 0.5379, 0.3191, 0.737], ["Sc", 0.3457, 0.6321, 0.7105], ["Sr", 0.1855, 0.052, 0.8214], ["Sc", 0.5136, 0.8484, 0.6603], ["O", 0.0482, 0.1609, 0.7969], ["Sc", 0.1815, 0.3531, 0.8842], ["O", 0.3371, 0.1789, 0.9608], ["Sc", 0.9334, 0.7024, 0.8286], ["O", 0.5097, 0.1888, 0.9166], ["O", 0.0864, 0.1224, 0.7378], ["Sc", 0.521, 0.3583, 0.9378], ["Sr", 0.4623, 0.2442, 0.8697], ["O", 0.8312, 0.8739, 0.9112], ["O", 0.4862, 0.1148, 0.6885], ["O", 0.0089, 0.9961, 0.6341], ["O", 0.0661, 0.3485, 0.7452], ["Sc", 0.9871, 0.4444, 0.7674], ["Sc", 0.5, 0.8464, 0.9324], ["O", 0.1473, 0.4328, 0.8511], ["Sc", 0.6712, 0.6826, 0.9317], ["O", 0.0026, 0.8804, 0.7936], ["Sc", 0.0017, 0.3511, 0.9376], ["O", 0.8532, 0.3382, 0.6805], ["O", 0.617, 0.6003, 0.7445], ["Sr", 0.7009, 0.1897, 0.717], ["O", 0.1198, 0.7374, 0.8388], ["O", 0.6647, 0.2257, 0.8546], ["O", 0.1615, 0.8084, 0.6328], ["O", 0.7942, 0.6775, 0.9625], ["O", 0.8516, 0.1533, 0.6339], ["O", 0.3292, 0.8464, 0.9131], ["Sc", 0.5079, 0.1641, 0.6496], ["O", 0.6561, 0.3327, 0.9627], ["Sc", 0.4732, 0.1784, 0.769], ["Sc", 0.3432, 0.5159, 0.9381], ["Sr", 0.2453, 0.6351, 0.8164], ["O", 0.1535, 0.8869, 0.7324], ["O", 0.5041, 0.0106, 0.9599], ["O", 0.5104, 0.5204, 0.6327]]}, "structure_after_r2scan": {"lattice_angstrom": [[9.567, 5.524, 0.0], [-9.567, 5.524, 0.0], [0.0, 0.0, 47.209]], "sites_fractional": [["Ga", 0.0003, 0.4959, 0.5945], ["Ga", 0.1678, 0.8282, 0.5942], ["Ga", 0.9988, 0.9955, 0.5945], ["Ga", 0.1651, 0.3277, 0.5936], ["Ga", 0.3335, 0.6624, 0.5953], ["Ga", 0.3331, 0.1633, 0.5931], ["Ga", 0.5009, 0.4971, 0.5939], ["Ga", 0.6661, 0.8288, 0.5955], ["Ga", 0.5004, 0.9939, 0.5941], ["Ga", 0.669, 0.3322, 0.5947], ["Ga", 0.8324, 0.6621, 0.5945], ["Ga", 0.8319, 0.1602, 0.595], ["N", 0.1677, 0.6614, 0.5808], ["N", 0.334, 0.9956, 0.5807], ["N", 0.1652, 0.1616, 0.5804], ["N", 0.3325, 0.4962, 0.5809], ["N", 0.5, 0.8278, 0.5812], ["N", 0.5013, 0.3311, 0.5806], ["N", 0.6677, 0.6648, 0.5809], ["N", 0.8318, 0.994, 0.581], ["N", 0.6668, 0.1632, 0.5812], ["N", 0.8349, 0.4977, 0.5809], ["N", 0.0, 0.8292, 0.5811], ["N", 0.9983, 0.3284, 0.5809], ["Ga", 0.167, 0.6659, 0.5396], ["Ga", 0.3334, 0.9992, 0.5394], ["Ga", 0.1663, 0.166, 0.5392], ["Ga", 0.3333, 0.4999, 0.5396], ["Ga", 0.5001, 0.8324, 0.5397], ["Ga", 0.5006, 0.3335, 0.5394], ["Ga", 0.6671, 0.667, 0.5396], ["Ga", 0.833, 0.9991, 0.5397], ["Ga", 0.667, 0.1665, 0.5398], ["Ga", 0.8337, 0.4999, 0.5396], ["Ga", 0.9999, 0.8328, 0.5397], ["Ga", 0.9996, 0.3327, 0.5396], ["N", 0.0, 0.5, 0.5258], ["N", 0.1667, 0.8333, 0.5258], ["N", 0.0, 0.0, 0.5258], ["N", 0.1667, 0.3333, 0.5258], ["N", 0.3333, 0.6667, 0.5258], ["N", 0.3333, 0.1667, 0.5258], ["N", 0.5, 0.5, 0.5258], ["N", 0.6667, 0.8333, 0.5258], ["N", 0.5, 0.0, 0.5258], ["N", 0.6667, 0.3333, 0.5258], ["N", 0.8333, 0.6667, 0.5258], ["N", 0.8333, 0.1667, 0.5258], ["Ga", 0.0, 0.5, 0.4843], ["Ga", 0.1667, 0.8333, 0.4843], ["Ga", 0.0, 0.0, 0.4843], ["Ga", 0.1667, 0.3333, 0.4843], ["Ga", 0.3333, 0.6667, 0.4843], ["Ga", 0.3333, 0.1667, 0.4843], ["Ga", 0.5, 0.5, 0.4843], ["Ga", 0.6667, 0.8333, 0.4843], ["Ga", 0.5, 0.0, 0.4843], ["Ga", 0.6667, 0.3333, 0.4843], ["Ga", 0.8333, 0.6667, 0.4843], ["Ga", 0.8333, 0.1667, 0.4843], ["N", 0.1667, 0.6667, 0.4707], ["N", 0.3333, 1.0, 0.4707], ["N", 0.1667, 0.1667, 0.4707], ["N", 0.3333, 0.5, 0.4707], ["N", 0.5, 0.8333, 0.4707], ["N", 0.5, 0.3333, 0.4707], ["N", 0.6667, 0.6667, 0.4707], ["N", 0.8333, 1.0, 0.4707], ["N", 0.6667, 0.1667, 0.4707], ["N", 0.8333, 0.5, 0.4707], ["N", 0.0, 0.8333, 0.4707], ["N", 1.0, 0.3333, 0.4707], ["Ga", 0.1667, 0.6667, 0.4293], ["Ga", 0.3333, 1.0, 0.4293], ["Ga", 0.1667, 0.1667, 0.4293], ["Ga", 0.3333, 0.5, 0.4293], ["Ga", 0.5, 0.8333, 0.4293], ["Ga", 0.5, 0.3333, 0.4293], ["Ga", 0.6667, 0.6667, 0.4293], ["Ga", 0.8333, 1.0, 0.4293], ["Ga", 0.6667, 0.1667, 0.4293], ["Ga", 0.8333, 0.5, 0.4293], ["Ga", 0.0, 0.8333, 0.4293], ["Ga", 1.0, 0.3333, 0.4293], ["N", 0.0, 0.5, 0.4157], ["N", 0.1667, 0.8333, 0.4157], ["N", 0.0, 0.0, 0.4157], ["N", 0.1667, 0.3333, 0.4157], ["N", 0.3333, 0.6667, 0.4157], ["N", 0.3333, 0.1667, 0.4157], ["N", 0.5, 0.5, 0.4157], ["N", 0.6667, 0.8333, 0.4157], ["N", 0.5, 0.0, 0.4157], ["N", 0.6667, 0.3333, 0.4157], ["N", 0.8333, 0.6667, 0.4157], ["N", 0.8333, 0.1667, 0.4157], ["Ga", 0.0, 0.5, 0.3743], ["Ga", 0.1667, 0.8333, 0.3743], ["Ga", 0.0, 0.0, 0.3743], ["Ga", 0.1667, 0.3333, 0.3743], ["Ga", 0.3333, 0.6667, 0.3743], ["Ga", 0.3333, 0.1667, 0.3743], ["Ga", 0.5, 0.5, 0.3743], ["Ga", 0.6667, 0.8333, 0.3743], ["Ga", 0.5, 0.0, 0.3743], ["Ga", 0.6667, 0.3333, 0.3743], ["Ga", 0.8333, 0.6667, 0.3743], ["Ga", 0.8333, 0.1667, 0.3743], ["N", 0.1667, 0.6667, 0.3607], ["N", 0.3333, 1.0, 0.3607], ["N", 0.1667, 0.1667, 0.3607], ["N", 0.3333, 0.5, 0.3607], ["N", 0.5, 0.8333, 0.3607], ["N", 0.5, 0.3333, 0.3607], ["N", 0.6667, 0.6667, 0.3607], ["N", 0.8333, 1.0, 0.3607], ["N", 0.6667, 0.1667, 0.3607], ["N", 0.8333, 0.5, 0.3607], ["N", 0.0, 0.8333, 0.3607], ["N", 1.0, 0.3333, 0.3607], ["H", 0.3333, 1.0, 0.3391], ["H", 0.1667, 0.1667, 0.3391], ["H", 0.3333, 0.5, 0.3391], ["H", 0.5, 0.8333, 0.3391], ["H", 0.6667, 0.6667, 0.3391], ["H", 0.6667, 0.1667, 0.3391], ["H", 0.8333, 0.5, 0.3391], ["H", 0.0, 0.8333, 0.3391], ["H", 1.0, 0.3333, 0.3391], ["Ga", 0.9999, 0.5045, 0.9993], ["Ga", 0.1683, 0.8354, 0.9995], ["Ga", 0.9989, 0.004, 0.0003], ["Ga", 0.165, 0.3356, 0.0003], ["Ga", 0.3316, 0.6704, 0.9994], ["Ga", 0.3335, 0.1702, 0.0002], ["Ga", 0.5, 0.5042, 0.0002], ["Ga", 0.6641, 0.8351, 0.9992], ["Ga", 0.4984, 0.0024, 0.9996], ["Ga", 0.6659, 0.3375, 0.001], ["Ga", 0.8255, 0.6677, 0.9997], ["Ga", 0.8327, 0.1705, 0.001], ["N", 0.1663, 0.6691, 0.0136], ["N", 0.3333, 0.0034, 0.0134], ["N", 0.1665, 0.1696, 0.0137], ["N", 0.332, 0.5034, 0.0131], ["N", 0.4984, 0.8362, 0.013], ["N", 0.4986, 0.3371, 0.0139], ["N", 0.6619, 0.6703, 0.0144], ["N", 0.8309, 0.0019, 0.0134], ["N", 0.6651, 0.1686, 0.0136], ["N", 0.8337, 0.5042, 0.0132], ["N", 0.9993, 0.8353, 0.0124], ["N", 0.9992, 0.3369, 0.0136], ["Ga", 0.1668, 0.6669, 0.0548], ["Ga", 0.3334, 0.0004, 0.0548], ["Ga", 0.1668, 0.1671, 0.055], ["Ga", 0.3334, 0.5007, 0.0546], ["Ga", 0.4999, 0.8336, 0.0546], ["Ga", 0.4997, 0.3339, 0.0551], ["Ga", 0.666, 0.6673, 0.0552], ["Ga", 0.8327, 0.9998, 0.0548], ["Ga", 0.6662, 0.1666, 0.055], ["Ga", 0.8339, 0.501, 0.0547], ["Ga", 0.0001, 0.8334, 0.0543], ["Ga", 0.0001, 0.3342, 0.0549], ["N", 0.0, 0.5, 0.0686], ["N", 0.1667, 0.8333, 0.0686], ["N", 0.0, 0.0, 0.0686], ["N", 0.1667, 0.3333, 0.0686], ["N", 0.3333, 0.6667, 0.0686], ["N", 0.3333, 0.1667, 0.0686], ["N", 0.5, 0.5, 0.0686], ["N", 0.6667, 0.8333, 0.0686], ["N", 0.5, 0.0, 0.0686], ["N", 0.6667, 0.3333, 0.0686], ["N", 0.8333, 0.6667, 0.0686], ["N", 0.8333, 0.1667, 0.0686], ["Ga", 0.0, 0.5, 0.11], ["Ga", 0.1667, 0.8333, 0.11], ["Ga", 0.0, 0.0, 0.11], ["Ga", 0.1667, 0.3333, 0.11], ["Ga", 0.3333, 0.6667, 0.11], ["Ga", 0.3333, 0.1667, 0.11], ["Ga", 0.5, 0.5, 0.11], ["Ga", 0.6667, 0.8333, 0.11], ["Ga", 0.5, 0.0, 0.11], ["Ga", 0.6667, 0.3333, 0.11], ["Ga", 0.8333, 0.6667, 0.11], ["Ga", 0.8333, 0.1667, 0.11], ["N", 0.1667, 0.6667, 0.1236], ["N", 0.3333, 1.0, 0.1236], ["N", 0.1667, 0.1667, 0.1236], ["N", 0.3333, 0.5, 0.1236], ["N", 0.5, 0.8333, 0.1236], ["N", 0.5, 0.3333, 0.1236], ["N", 0.6667, 0.6667, 0.1236], ["N", 0.8333, 1.0, 0.1236], ["N", 0.6667, 0.1667, 0.1236], ["N", 0.8333, 0.5, 0.1236], ["N", 0.0, 0.8333, 0.1236], ["N", 1.0, 0.3333, 0.1236], ["Ga", 0.1667, 0.6667, 0.165], ["Ga", 0.3333, 1.0, 0.165], ["Ga", 0.1667, 0.1667, 0.165], ["Ga", 0.3333, 0.5, 0.165], ["Ga", 0.5, 0.8333, 0.165], ["Ga", 0.5, 0.3333, 0.165], ["Ga", 0.6667, 0.6667, 0.165], ["Ga", 0.8333, 1.0, 0.165], ["Ga", 0.6667, 0.1667, 0.165], ["Ga", 0.8333, 0.5, 0.165], ["Ga", 0.0, 0.8333, 0.165], ["Ga", 1.0, 0.3333, 0.165], ["N", 0.0, 0.5, 0.1786], ["N", 0.1667, 0.8333, 0.1786], ["N", 0.0, 0.0, 0.1786], ["N", 0.1667, 0.3333, 0.1786], ["N", 0.3333, 0.6667, 0.1786], ["N", 0.3333, 0.1667, 0.1786], ["N", 0.5, 0.5, 0.1786], ["N", 0.6667, 0.8333, 0.1786], ["N", 0.5, 0.0, 0.1786], ["N", 0.6667, 0.3333, 0.1786], ["N", 0.8333, 0.6667, 0.1786], ["N", 0.8333, 0.1667, 0.1786], ["Ga", 0.0, 0.5, 0.2201], ["Ga", 0.1667, 0.8333, 0.2201], ["Ga", 0.0, 0.0, 0.2201], ["Ga", 0.1667, 0.3333, 0.2201], ["Ga", 0.3333, 0.6667, 0.2201], ["Ga", 0.3333, 0.1667, 0.2201], ["Ga", 0.5, 0.5, 0.2201], ["Ga", 0.6667, 0.8333, 0.2201], ["Ga", 0.5, 0.0, 0.2201], ["Ga", 0.6667, 0.3333, 0.2201], ["Ga", 0.8333, 0.6667, 0.2201], ["Ga", 0.8333, 0.1667, 0.2201], ["N", 0.1667, 0.6667, 0.2336], ["N", 0.3333, 1.0, 0.2336], ["N", 0.1667, 0.1667, 0.2336], ["N", 0.3333, 0.5, 0.2336], ["N", 0.5, 0.8333, 0.2336], ["N", 0.5, 0.3333, 0.2336], ["N", 0.6667, 0.6667, 0.2336], ["N", 0.8333, 1.0, 0.2336], ["N", 0.6667, 0.1667, 0.2336], ["N", 0.8333, 0.5, 0.2336], ["N", 0.0, 0.8333, 0.2336], ["N", 1.0, 0.3333, 0.2336], ["H", 0.3333, 1.0, 0.2552], ["H", 0.1667, 0.1667, 0.2552], ["H", 0.3333, 0.5, 0.2552], ["H", 0.5, 0.8333, 0.2552], ["H", 0.6667, 0.6667, 0.2552], ["H", 0.6667, 0.1667, 0.2552], ["H", 0.8333, 0.5, 0.2552], ["H", 0.0, 0.8333, 0.2552], ["H", 1.0, 0.3333, 0.2552], ["O", 0.3221, 0.4476, 0.7323], ["O", 0.85, 0.5962, 0.7886], ["O", 0.1578, 0.9834, 0.68], ["Sc", 0.3314, 0.0067, 0.9342], ["O", 0.2934, 0.166, 0.7802], ["Sc", 0.6904, 0.4689, 0.7634], ["O", 0.1079, 0.6326, 0.7713], ["O", 0.6688, 0.3299, 0.6337], ["O", 0.1848, 0.8352, 0.9605], ["O", 0.3073, 0.0091, 0.858], ["Sc", 0.6627, 0.6491, 0.6585], ["O", 0.1371, 0.1797, 0.8598], ["O", 0.9971, 0.0228, 0.9612], ["O", 0.0088, 0.1794, 0.9127], ["O", 0.4867, 0.6323, 0.6837], ["Sc", 0.4904, 0.4289, 0.7116], ["O", 0.5905, 0.3343, 0.7948], ["O", 0.1678, 0.32, 0.633], ["O", 0.5019, 0.9885, 0.6335], ["O", 0.8274, 0.3161, 0.9091], ["O", 0.0065, 0.1593, 0.68], ["O", 0.732, 0.9507, 0.7545], ["O", 0.8232, 0.6555, 0.6341], ["Sc", 0.9696, 0.0119, 0.8784], ["O", 0.662, 0.8476, 0.9595], ["O", 0.8644, 0.0994, 0.8574], ["O", 0.6627, 0.8276, 0.6356], ["Sc", 0.7469, 0.1508, 0.8797], ["Sc", 0.9803, 0.3139, 0.6566], ["Sc", 0.7008, 0.2581, 0.8129], ["Sc", 0.831, 0.5041, 0.8927], ["Sc", 0.1564, 0.6525, 0.6582], ["O", 0.335, 0.1604, 0.6321], ["Sc", 0.9221, 0.982, 0.7695], ["O", 0.4925, 0.672, 0.9164], ["Sc", 0.5379, 0.913, 0.7689], ["O", 0.3341, 0.6597, 0.6353], ["O", 0.9923, 0.8677, 0.859], ["Sc", 0.8306, 0.9895, 0.6604], ["Sc", 0.828, 0.0086, 0.938], ["O", 0.3244, 0.7802, 0.6873], ["Sr", 0.9862, 0.8155, 0.9362], ["O", 0.3263, 0.3428, 0.9132], ["O", 0.4623, 0.7457, 0.7932], ["Sc", 0.1301, 0.297, 0.7117], ["Sc", 0.1697, 0.1701, 0.9374], ["Sc", 0.6619, 0.182, 0.9393], ["Sc", 0.3321, 0.4775, 0.6545], ["Sc", 0.0273, 0.9417, 0.7136], ["O", 0.8056, 0.5376, 0.8547], ["Sc", 0.1653, 0.6651, 0.9331], ["O", 0.9959, 0.6545, 0.677], ["O", 0.6664, 0.9377, 0.6881], ["O", 0.0233, 0.6641, 0.905], ["Sc", 0.1961, 0.272, 0.7702], ["O", 0.4959, 0.5037, 0.9605], ["O", 0.5806, 0.0869, 0.7913], ["Sc", 0.3186, 0.9442, 0.7088], ["O", 0.9078, 0.3263, 0.8065], ["O", 0.172, 0.4777, 0.6822], ["O", 0.8444, 0.8297, 0.6821], ["Sc", 0.1602, 0.8403, 0.8729], ["O", 0.798, 0.3828, 0.7487], ["O", 0.6667, 0.0212, 0.9145], ["Sc", 0.8152, 0.4762, 0.6632], ["O", 0.3345, 0.675, 0.9597], ["O", 0.4454, 0.9981, 0.7426], ["O", 0.2852, 0.4487, 0.7913], ["Sc", 0.0074, 0.2461, 0.8294], ["Sc", 0.1799, 0.1508, 0.6569], ["Sc", 0.4419, 0.5912, 0.7682], ["O", 0.4782, 0.7449, 0.7374], ["O", 0.8738, 0.8222, 0.741], ["Sc", 0.0033, 0.8154, 0.6553], ["O", 0.9999, 0.485, 0.634], ["Sc", 0.6856, 0.7991, 0.7242], ["O", 0.6581, 0.499, 0.6833], ["O", 0.1661, 0.4877, 0.9149], ["O", 0.1639, 0.3368, 0.9609], ["Sc", 0.0138, 0.7475, 0.7646], ["O", 0.8326, 0.1805, 0.961], ["O", 0.1729, 0.0178, 0.9134], ["O", 0.016, 0.5088, 0.9602], ["O", 0.3087, 0.3182, 0.683], ["O", 0.6643, 0.5056, 0.9124], ["O", 0.522, 0.3084, 0.737], ["Sc", 0.3359, 0.6231, 0.7099], ["Sr", 0.1726, 0.0396, 0.8214], ["Sc", 0.5048, 0.8441, 0.6601], ["O", 0.0361, 0.1472, 0.7968], ["Sc", 0.1719, 0.3426, 0.8841], ["O", 0.3317, 0.1728, 0.9606], ["Sc", 0.9204, 0.6925, 0.8282], ["O", 0.504, 0.1824, 0.9162], ["O", 0.0739, 0.1106, 0.7376], ["Sc", 0.5143, 0.3519, 0.9372], ["Sr", 0.4559, 0.2358, 0.8688], ["O", 0.8252, 0.8675, 0.9114], ["O", 0.4778, 0.1025, 0.688], ["O", 0.001, 0.9884, 0.634], ["O", 0.0504, 0.3348, 0.745], ["Sc", 0.9718, 0.429, 0.7678], ["Sc", 0.4948, 0.8407, 0.9324], ["O", 0.1304, 0.4192, 0.8515], ["Sc", 0.6656, 0.6762, 0.9318], ["O", 0.9904, 0.8682, 0.7937], ["Sc", 0.9956, 0.3451, 0.9374], ["O", 0.8429, 0.3294, 0.6804], ["O", 0.6043, 0.5895, 0.744], ["Sr", 0.6921, 0.1766, 0.717], ["O", 0.108, 0.7268, 0.8378], ["O", 0.6557, 0.2142, 0.8543], ["O", 0.1526, 0.801, 0.6326], ["O", 0.7911, 0.6731, 0.9625], ["O", 0.8452, 0.147, 0.6335], ["O", 0.3246, 0.8397, 0.9131], ["Sc", 0.5009, 0.1585, 0.6496], ["O", 0.6494, 0.327, 0.9625], ["Sc", 0.4609, 0.1654, 0.7685], ["Sc", 0.3376, 0.5098, 0.9378], ["Sr", 0.2312, 0.6198, 0.8164], ["O", 0.1416, 0.8739, 0.7325], ["O", 0.4989, 0.0057, 0.9598], ["O", 0.5028, 0.5149, 0.6326]]}, "definitions": "The barrier for holes is the channel's valence edge less the insulator's, and that for electrons is the insulator's conduction edge less the channel's. By our own rule, the glass's valence edge passes over one filled level for every 20 anions, which in oxides usually puts it 0.2 to 0.7 eV under the highest, and with nitrogen can put it further. Its conduction edge passes over up to as many empty levels that are spread over fewer than ten atoms.", "run_times": ["r²SCAN and HSE06 on the channel's crystal (4 atoms): 11 s on 16 vCPUs (Intel Xeon).", "melt, quench and vibrations of the glass with PET-MAD, 6 runs (103 atoms): 1,212 to 1,484 s each on 4 vCPUs (Intel Xeon).", "r²SCAN relaxation of the glass in the DFT code, 6 runs (103 atoms): 167 to 566 s each on 16 vCPUs (AMD EPYC, Intel Xeon).", "levels of the glass in the DFT code, once with HSE06 and twice with dielectric-dependent PBE0, 6 runs (103 atoms): 235 to 528 s each on 16 vCPUs (AMD EPYC, Intel Xeon).", "melt and quench of the insulator on the channel with PET-MAD, 10 runs (292 atoms): 839 to 3,001 s each on 16 vCPUs (AMD EPYC, Intel Xeon).", "r²SCAN relaxation of the stack in the DFT code, 10 runs (382 atoms): 381 to 1,283 s each on 16 vCPUs (AMD EPYC, Intel Xeon)."]}